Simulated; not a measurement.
{"material": "amorphous Sn₆₆Zn₁₅Ga₁₂Ge₇ oxide", "family": "amorphous oxide semiconductors", "design": {"base": "Sn", "second": "Zn", "second_percent": 15, "third": "Ga", "third_percent": 12, "fourth": "Ge", "fourth_percent": 7}, "nominal_atomic_percent": {"Ga": 4.3, "Ge": 2.51, "O": 64.16, "Sn": 23.66, "Zn": 5.38}, "method": "One cell of this glass, which learned potentials quenched from the melt and DFT then relaxed. One cell's values scatter about the glass's. Springs kept the hot anions from pairing. So fast a quench leaves more disorder than a real glass has, and the composition may really crystallise or unmix. VASP then calculated the cells in r²SCAN+rVV10 at one k-point, without spin. A cell counts as relaxed if no force is over 0.15 eV/Å. A learned potential proposes how the ions follow a strain or a field, and directions in which it slides are pinned. That can leave one cell's modulus a fifth too high. The moduli are Voigt's averages, an upper bound. Neighbours are counted within 1.32 times the cation's usual distance to its three nearest anions, and their means are over the cations. The mean bond length averages each kind of bond's median. The formation energy is from the elements' crystals and molecules, whose runs had their own cutoff and k-meshes, with no correction. The electrons' responses are plain r²SCAN's. ε∞ is from our DFT code, by perturbation theory on a 3×3×3 mesh, with the cells as VASP had relaxed them. The ions' part of κ is VASP's, with Born charges from a finite field at one k-point. The spectrum is VASP's, of independent electrons on a 3×3×3 mesh, with the empty bands raised by HSE06's shift. Tauc's line is fitted where α is 30,000 to 200,000 per cm, and no gap is given where it ends well below the cells' lowest transitions. The index is at 633 nm, from our DFT code's ε∞, with that spectrum's dispersion.", "check_against_measurements": {"summary": "Against measurements on dense films and bulk glasses of oxides and oxynitrides, this method's mean error, and its root-mean-square error in a change, were: density 1% low and 5% (45 cases); Young's modulus 18% low and 21% (29 cases); index 1% high and 3% (34 cases); dielectric constant κ 3% low and 37% (76 cases); Tauc gap 13% low and 23% (31 cases, and 1 with no value). Over amorphous materials of all sorts, they were 1% high and 2% for 50 bond lengths, and 1% high and 13% for 53 coordination numbers. No formation energy or thermal conductivity was compared. Those cases had ε∞ from VASP's finite field at one k-point, so the index and κ with our DFT code's ε∞ haven't been compared with measurements.", "properties": {"density": {"bar": "met", "least_change_taken_as_resolved": "12%"}, "Young's modulus": {"bar": "missed, with an error in a change of 21% (23% among films), against a bar of 11% and 64% for predicting no change", "least_change_taken_as_resolved": "26%"}, "refractive index": {"bar": "missed, with an error in a change of 4.1% among films, against a bar of 3.5% and 19% for predicting no change", "least_change_taken_as_resolved": "7%"}, "dielectric constant κ": {"bar": "missed, with an error in a change of 37% (45% among films), against a bar of 15% and 90% for predicting no change", "least_change_taken_as_resolved": "57%"}, "mean bond length": {"bar": "missed, with an error in a change of 2.7% among films, against a bar of 2% and 22% for predicting no change", "least_change_taken_as_resolved": "4%"}, "mean coordination number": {"bar": "missed, with an error in a change of 13% (15% among films), against a bar of 10% and 69% for predicting no change", "least_change_taken_as_resolved": "17%"}}}, "atoms_in_the_cell": {"Ga": 4, "Ge": 3, "O": 63, "Sn": 23, "Zn": 5}, "density_g_per_cm3": 6.305, "mean_coordination": 5.457, "mean_bond_length_angstrom": 2.02, "formation_energy_ev_per_atom": -1.767, "static_dielectric_constant": 14.458, "refractive_index": 2.095, "electronic_dielectric_constant": 4.194, "hse06_gap_between_levels_at_gamma_ev": 2.547, "failures": ["It gave no elastic constants. They came out unstable, which this method's noise can cause."], "structure_from_the_learned_potential": {"cubic_cell_side_angstrom": 10.645, "positions_angstrom": {"Ga": [[2.414, 8.554, 10.467], [2.339, 5.103, 4.069], [8.911, 4.171, 0.967], [1.274, 6.06, 7.022]], "Ge": [[6.884, 2.829, 8.924], [1.041, 0.478, 9.603], [7.395, 8.359, 8.126]], "O": [[8.879, 9.394, 8.296], [1.952, 1.572, 6.496], [1.481, 5.058, 2.263], [3.097, 4.12, 10.39], [7.966, 1.883, 5.789], [8.76, 5.107, 5.251], [8.027, 7.718, 6.457], [8.932, 8.837, 0.695], [2.706, 7.048, 3.684], [8.811, 9.686, 3.201], [6.237, 7.403, 3.532], [0.206, 1.786, 8.598], [9.055, 6.901, 2.808], [4.672, 0.501, 0.617], [8.022, 1.477, 8.512], [5.202, 2.225, 9.067], [1.038, 5.664, 5.248], [0.146, 1.267, 3.002], [9.579, 3.82, 2.693], [6.382, 7.506, 0.699], [1.92, 3.182, 3.847], [4.199, 4.703, 4.33], [10.569, 3.476, 0.366], [1.839, 10.235, 0.358], [9.531, 4.048, 7.796], [6.921, 3.753, 7.371], [6.756, 9.497, 9.471], [4.727, 0.698, 3.271], [10.193, 0.495, 0.07], [2.309, 10.465, 3.995], [10.403, 6.965, 7.51], [7.712, 6.692, 8.75], [7.148, 4.914, 1.659], [5.227, 2.872, 1.563], [10.31, 2.687, 5.336], [6.712, 9.889, 5.253], [7.758, 3.888, 10.031], [5.514, 5.043, 9.344], [10.385, 8.306, 5.043], [4.922, 2.027, 5.863], [2.41, 1.961, 1.421], [2.658, 1.492, 9.25], [0.695, 8.657, 2.367], [9.099, 5.915, 0.266], [7.772, 1.569, 3.277], [4.379, 8.689, 5.222], [3.145, 6.714, 7.269], [6.384, 9.739, 1.795], [3.891, 3.91, 7.236], [1.217, 7.098, 0.189], [7.43, 1.332, 0.396], [3.69, 8.711, 1.4], [1.653, 4.899, 8.377], [0.998, 9.622, 8.64], [3.497, 6.821, 10.066], [4.195, 10.601, 7.018], [4.393, 5.841, 1.847], [3.778, 9.176, 9.292], [9.968, 0.118, 6.095], [6.206, 5.852, 6.208], [1.87, 8.838, 6.289], [6.597, 3.79, 4.227], [5.718, 8.254, 7.45]], "Sn": [[5.233, 9.197, 0.141], [4.853, 0.098, 5.112], [8.571, 3.276, 4.324], [3.866, 2.281, 0.086], [8.225, 5.502, 7.135], [3.663, 5.312, 8.691], [7.625, 8.276, 2.29], [8.393, 0.185, 4.716], [3.619, 1.862, 7.483], [5.417, 4.016, 5.89], [6.944, 5.812, 10.457], [6.254, 1.109, 1.979], [1.561, 8.572, 4.232], [1.238, 1.503, 4.719], [10.545, 8.929, 7.04], [10.205, 7.33, 1.219], [3.639, 8.683, 7.306], [0.838, 3.021, 2.102], [9.522, 2.063, 7.136], [8.419, 10.612, 9.993], [2.673, 5.745, 0.864], [6.211, 7.756, 5.502], [5.507, 4.486, 2.714]], "Zn": [[9.9, 6.49, 4.569], [0.345, 3.763, 9.159], [4.375, 7.581, 2.864], [3.023, 0.097, 2.041], [10.366, 10.32, 1.918]]}}, "structure_relaxed_by_dft": {"cubic_cell_side_angstrom": 10.631, "positions_angstrom": {"Ga": [[2.393, 8.554, 10.445], [2.335, 5.092, 4.064], [8.896, 4.155, 0.964], [1.264, 6.033, 7.013]], "Ge": [[6.87, 2.827, 8.908], [1.04, 0.479, 9.596], [7.376, 8.364, 8.112]], "O": [[8.868, 9.394, 8.276], [1.975, 1.563, 6.492], [1.472, 5.058, 2.252], [3.105, 4.119, 10.387], [7.958, 1.877, 5.78], [8.74, 5.106, 5.246], [8.014, 7.72, 6.441], [8.916, 8.811, 0.674], [2.695, 7.03, 3.687], [8.799, 9.671, 3.182], [6.239, 7.382, 3.521], [0.209, 1.777, 8.577], [9.043, 6.884, 2.795], [4.664, 0.501, 0.609], [8.006, 1.47, 8.493], [5.188, 2.216, 9.053], [1.021, 5.639, 5.237], [0.129, 1.262, 3.012], [9.571, 3.818, 2.696], [6.368, 7.493, 0.688], [1.927, 3.171, 3.847], [4.194, 4.692, 4.326], [10.553, 3.453, 0.366], [1.822, 10.23, 0.38], [9.533, 4.048, 7.783], [6.926, 3.756, 7.355], [6.737, 9.491, 9.458], [4.716, 0.693, 3.266], [10.171, 0.501, 0.074], [2.297, 10.447, 3.999], [10.36, 6.934, 7.49], [7.691, 6.694, 8.739], [7.14, 4.904, 1.658], [5.209, 2.876, 1.57], [10.306, 2.7, 5.34], [6.709, 9.881, 5.236], [7.762, 3.884, 10.006], [5.515, 5.021, 9.337], [10.358, 8.3, 5.041], [4.938, 2.025, 5.857], [2.397, 1.957, 1.426], [2.652, 1.485, 9.242], [0.698, 8.627, 2.359], [9.098, 5.902, 0.253], [7.757, 1.569, 3.269], [4.373, 8.68, 5.193], [3.137, 6.702, 7.256], [6.374, 9.729, 1.79], [3.889, 3.903, 7.227], [1.214, 7.084, 0.166], [7.408, 1.348, 0.386], [3.673, 8.694, 1.401], [1.656, 4.887, 8.381], [1.0, 9.586, 8.649], [3.512, 6.816, 10.043], [4.2, 10.584, 7.015], [4.382, 5.842, 1.856], [3.767, 9.174, 9.278], [9.976, 0.124, 6.078], [6.186, 5.854, 6.197], [1.862, 8.82, 6.29], [6.595, 3.79, 4.22], [5.696, 8.238, 7.438]], "Sn": [[5.216, 9.182, 0.144], [4.854, 0.104, 5.108], [8.561, 3.278, 4.322], [3.853, 2.275, 0.096], [8.244, 5.514, 7.134], [3.666, 5.303, 8.681], [7.616, 8.262, 2.274], [8.395, 0.186, 4.699], [3.635, 1.858, 7.484], [5.418, 4.017, 5.884], [6.945, 5.802, 10.44], [6.242, 1.112, 1.974], [1.551, 8.554, 4.231], [1.23, 1.499, 4.726], [10.524, 8.913, 7.035], [10.196, 7.312, 1.209], [3.629, 8.672, 7.299], [0.832, 3.016, 2.106], [9.507, 2.066, 7.129], [8.4, 10.609, 9.978], [2.676, 5.751, 0.861], [6.201, 7.746, 5.488], [5.502, 4.489, 2.714]], "Zn": [[9.885, 6.477, 4.55], [0.34, 3.758, 9.154], [4.368, 7.59, 2.882], [3.009, 0.088, 2.051], [10.365, 10.305, 1.913]]}}, "run_times": ["r²SCAN response to a field in our DFT code, 4 runs (98 to 100 atoms): 28 to 42 s each on one H100."]}